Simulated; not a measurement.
{"formula": "La3ScTe6", "space_group": "Pnnm", "property": "spin–orbit splittings at the band edges", "method": {"name": "r²SCAN with spin–orbit coupling", "program": "dft", "known_error": "In our tests on 11 semiconductors with no atom heavier than tellurium, r²SCAN's split-off energies were typically 5% under the measured ones (in Carrier and Wei, arXiv:cond-mat/0403409), while its gaps are usually too narrow, and its spin splittings have had only one test against measurement (Sakano et al., arXiv:1205.3005)."}, "notes": ["The bands, and so the gap, were made self-consistent with spin–orbit coupling, with no atom moved.", "The remaining notes are on the crystal's structure and ground state.", "With spin–orbit coupling a gap in r²SCAN+rVV10 is usually too narrow, so it needn't be nearer the real one than the gap without."], "caution": "The crystal's structure or ground state is in some doubt; see the notes after the results.", "structure": {"cell": {"a": 15.599, "b": 18.856, "c": 4.405}, "sites": [["La", "4g", 0.2456, 0.0978, 0], ["La", "4g", 0.3216, 0.8502, 0], ["La", "4g", 0.4482, 0.2811, 0], ["Sc", "2a", 0, 0, 0], ["Sc", "2c", 0, 0.5, 0], ["Te", "4g", 0.1029, 0.2434, 0], ["Te", "4g", 0.1255, 0.8936, 0], ["Te", "4g", 0.1847, 0.4782, 0], ["Te", "4g", 0.1888, 0.7112, 0], ["Te", "4g", 0.4131, 0.5774, 0], ["Te", "4g", 0.4748, 0.1026, 0]], "relaxed_in": "r²SCAN+rVV10", "starting_structure": "a guess, made by putting other elements into another crystal's structure, and relaxing or resizing it with learned potentials"}, "values": {"r²SCAN_gap_without_the_coupling_eV": 0.13, "r²SCAN_gap_with_the_coupling_eV": 0.0}, "ground_state": {"method": "r²SCAN+rVV10", "program": "dft", "energy_above_hull_meV_per_atom": 0, "magnetic_order": "none"}, "notes_on_the_results": {"notes": ["With the coupling any gap is under 0.05 eV in this functional, so there are no band edges to tell of.", "The remaining notes are on the crystal's structure and ground state.", "In r²SCAN+rVV10, a gap as narrow as this crystal's is often half the real one, or less."]}, "run_times": {"this_property": ["r²SCAN single point (40 atoms, 8 k-points): 25 s on 4 vCPUs (AMD EPYC).", "r²SCAN single point (40 atoms, 28 k-points): 28 s on 16 vCPUs (Intel Xeon).", "r²SCAN single point with band energies, 2 runs (40 atoms, 16 k-points): 17 s (bands at 5 k-points) and 3.2 min (bands at 64 k-points) on 16 vCPUs.", "r²SCAN+SOC single point with band energies (40 atoms, 12 k-points, with a search for the band edges over many further k-points): 97 s on 16 vCPUs (AMD EPYC).", "Together these used 90 vCPU-minutes."]}}